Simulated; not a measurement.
{"formula": "CuZnSeS", "space_group": "R3m", "property": "electric field gradients and quadrupole couplings", "method": {"name": "r²SCAN", "program": "dft", "known_error": "In our tests on 74 crystals, 83 quadrupole couplings of various elements lay typically 10% from the measured ones, and within 25% four times in five, though small ones can be far off."}, "notes": ["The gradients are for atoms at rest. Vzz is the tensor's principal value of largest size. A coupling is the size of eQVzz/h, for the isotope's tabulated quadrupole moment Q (Stone, IAEA, INDC(NDS)-0833, 2021)."], "caution": "Some of these results are doubtful; see the notes after them.", "structure": {"cell": {"a": 3.815, "c": 18.866}, "sites": [["Cu", "3a", 0, 0, 0], ["Zn", "3a", 0, 0, 0.487], ["Se", "3a", 0, 0, 0.8715], ["S", "3a", 0, 0, 0.3651]], "relaxed_in": "r²SCAN", "starting_structure": "a calculated one from the Alexandria database"}, "values": {"sites": {"Cu": {"Vzz_1e21_V_per_m2": -1.35, "asymmetry": 0.0, "Vzz_axis": "along c (towards a neighbouring Se)", "isotope": "63Cu", "quadrupole_coupling_size_MHz": 7.18, "highest_NQR_line_MHz": 3.59}, "Zn": {"Vzz_1e21_V_per_m2": -0.87, "asymmetry": 0.0, "isotope": "67Zn", "quadrupole_coupling_size_MHz": 2.55, "highest_NQR_line_MHz": 0.766}, "Se": {"Vzz_1e21_V_per_m2": 2.41, "asymmetry": 0.0}, "S": {"Vzz_1e21_V_per_m2": -0.53, "asymmetry": 0.0, "isotope": "33S", "quadrupole_coupling_size_MHz": 0.894, "highest_NQR_line_MHz": 0.447}}}, "ground_state": {"method": "r²SCAN", "program": "dft", "energy_above_hull_meV_per_atom": 82, "magnetic_order": "none"}, "notes_on_the_results": {"notes": ["By Löwdin's projections, Cu's d orbitals hold 9.61 electrons, and dxy + dx²−y² − (dxz + dyz)/2 − dz² is −0.07, with z along the axis of Vzz. These counts move charge from anions to cations, so they compare only between sites with like neighbours, and to about 0.03 electron. A positive imbalance makes Vzz more positive, but uneven p orbitals, which aren't counted, often outweigh it.", "At Zn, Se and S, a coarser mesh of k-points may change the gradient by up to a quarter, or by 0.04 × 10²¹ V/m² where it is small."]}, "run_times": {"this_property": ["r²SCAN single point with electric field gradients (4 atoms, 13,500 k-points): 24 s on 16 vCPUs (Intel Xeon).", "r²SCAN single point with electric field gradients (4 atoms, 5,324 k-points): 77 s on 4 vCPUs (Intel Xeon).", "r²SCAN single point (4 atoms, 2,916 k-points): 53 s on 4 vCPUs (Intel Xeon).", "Together these used 15 vCPU-minutes."]}}